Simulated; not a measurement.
{"formula": "Gd3SbO3", "space_group": "C2/m", "property": "effective masses", "method": {"name": "r²SCAN without spin–orbit coupling or phonons, as the bare bands' conductivity masses, averaged over each edge's carriers at 300 K", "program": "The DFT code and BoltzTraP2 26.3.1", "known_error": "We have no test on magnets, whose masses depend strongly on the functional."}, "notes": ["A carrier's mass is the harmonic mean over directions.", "The distance to the next band is the least at one k-point, among the states within 0.1 eV of the edge.", "The masses are averaged over magnetic domains.", "The moments are held in their order, which a real crystal may have lost at 300 K. Another order, even of nearly the same energy, can halve or double a heavy mass.", "The remaining notes are on the crystal's structure and ground state.", "r²SCAN can choose the wrong magnetic order, or give one to a crystal that really has none."], "caution": "Some of these results are doubtful; see the notes after them.", "values": {"electron_mass_mₑ": 2.5, "electron_masses_by_direction_mₑ": {"at 11° from c": 1.4, "along b": 3.9, "at 11° from the normal to the bc plane": 4.7}, "electron_density_of_states_mass_mₑ": 3.4, "effective_density_of_conduction_states_at_300_K_per_cm3": 1.6e+20, "distance_to_the_next_conduction_band_of_its_spin_eV": 0.03, "hole_mass_mₑ": 0.38, "hole_masses_by_direction_mₑ": {"along b": 0.13, "at 8° from [101]": 4.0, "along [10−1]": 7.3}, "hole_density_of_states_mass_mₑ": 1.8, "effective_density_of_valence_states_at_300_K_per_cm3": 5.9e+19, "distance_to_the_next_valence_band_of_its_spin_eV": 0.02}, "structure": {"cell": {"a": 13.265, "b": 3.913, "c": 11.856, "beta": 118.58}, "sites": [["Gd", "4i", 0.1195, 0, 0.4423], ["Gd", "4i", 0.1286, 0, 0.8995], ["Gd", "4i", 0.3442, 0, 0.7932], ["Sb", "4i", 0.3796, 0, 0.3188], ["O", "4i", 0.0632, 0, 0.1969], ["O", "4i", 0.3105, 0, 0.5903], ["O", "4i", 0.338, 0, 0.9869]], "relaxed_in": "r²SCAN", "starting_structure": "a measured one from the Crystallography Open Database"}, "ground_state": {"method": "r²SCAN", "program": "dft", "energy_above_hull_meV_per_atom": 13, "magnetic_order": "antiferromagnetic"}, "notes_on_the_results": {"notes": ["HSE06 puts a band edge in another valley, so the masses may differ from these.", "The magnetic cell is twice as large as the crystal's primitive cell. That folds the bands, so the next band can be the same one, brought from another wavevector.", "The remaining notes are on the crystal's structure and ground state.", "At its size, the gap in r²SCAN is typically 20 to 40% too narrow, by our tests, and can be under half the real one."]}, "run_times": {"this_property": ["r²SCAN single point with band energies, 6 runs (28 atoms, 80 k-points, spin-polarised): from 43 s (bands at 2 k-points) to 4.2 min (bands at 320 k-points) on 16 vCPUs (AMD EPYC), summing to 15 min.", "BoltzTraP2, band interpolation and Boltzmann transport (28 atoms, 22 bands, 570 irreducible k-points): 12 s on 4 vCPUs (AMD EPYC).", "Together these used 4.1 vCPU-hours."]}}